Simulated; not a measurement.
{"formula": "VO(AsO4)", "space_group": "P2_1/c", "property": "thermal expansion", "method": {"name": "the quasi-harmonic approximation to first order (Grüneisen's relation), by finite displacements in r²SCAN+rVV10", "program": "The DFT code for the forces and stresses, with our own scripts for the phonons and their sums", "known_error": "In our test of r²SCAN on 31 insulators without moments, mostly simple and all bonded in three dimensions, which left out unsettled results, the mean coefficient near 300 K was typically 9% from the measured one, and nine in ten were within 20%."}, "notes": ["Wavevectors q are in the reciprocal axes of the conventional cell.", "The remaining notes are on the crystal's structure and ground state.", "In our tests on thirteen oxides of pentavalent V, the gap in r²SCAN was from 13% narrower than the measured one to 30% wider, and more often wider."], "caution": "Some of these results are doubtful; see the notes after them.", "values": {"mean_linear_expansion_at_300_K_1e-6_per_K": null}, "structure": {"cell": {"a": 6.297, "b": 8.243, "c": 8.913, "beta": 134.8}, "sites": [["V", "4e", 0.1198, 0.1744, 0.1582], ["As", "4e", 0.3821, 0.7487, 0.8435], ["O", "4e", 0.1063, 0.1372, 0.6411], ["O", "4e", 0.1243, 0.6193, 0.6402], ["O", "4e", 0.2274, 0.6307, 0.3975], ["O", "4e", 0.3407, 0.1367, 0.4423], ["O", "4e", 0.4677, 0.1328, 0.2161]], "relaxed_in": "r²SCAN+rVV10", "starting_structure": "a measured one from the Crystallography Open Database"}, "ground_state": {"method": "r²SCAN+rVV10", "program": "dft", "energy_above_hull_meV_per_atom": 0, "magnetic_order": "none"}, "notes_on_the_results": {"notes": ["The expansion isn't settled, since its modes vary too much over the zone: a set of wavevectors and a finer one give mean linear coefficients of 18.5 and 15.1 × 10⁻⁶/K, and differ by up to 9.4 in one direction. The numbers that follow may be far off, and aren't counted as results. The phonons are frozen waves at 4 special wavevectors, in supercells of up to 56 atoms, with the crystal pulled and pushed by up to 0.8%. As a check, a set that samples the zone more coarsely (one special wavevector, in a supercell of 56 atoms) gives a mean coefficient of 18.5 × 10⁻⁶/K and a mean Grüneisen parameter of 1.01, both at 300 K. In one direction the two sets' coefficients differ by up to 9.4 × 10⁻⁶/K. Both sets were chosen from the lattice alone, since none of the learned potentials could guide the choice.", "At 300 K the mean linear coefficient is 15.1 × 10⁻⁶/K: 5.8 along a, 33.9 along b and 5.9 along c. The mean coefficient is 13.5 at 200 K, 16.0 at 400 K and 16.4 at 500 K. By 700 K its length in one direction has changed by over 1.7%, beyond which this first-order theory isn't trusted. At face value, and if the crystal stays solid, it gives 16.9 at 700 K, 17.2 at 1000 K, 17.3 at 1300 K and an average of 16.6 from 300 to 1000 K, which isn't counted as a result. The modes and the stiffness are kept as at 0 K, so above 300 K a real crystal's coefficient usually rises further than these do. At 100 K these wavevectors give 9.7, which may be far off, since they stand poorly for the lowest modes.", "At 300 K the coefficient is the mean Grüneisen parameter, 0.84, times the heat capacity, 2.44 J/(K cm³), over three times the bulk modulus, 45.2 GPa by Reuss's bound, all at the volume that zero-point motion gives at 0 K. The first two multiply to the thermal pressure coefficient, by which the pressure rises at fixed volume: 2.05 MPa/K. The full quasi-harmonic approximation, which lets the crystal soften as it swells, gives 17.9 × 10⁻⁶/K, which differs by over 15%, and so isn't counted as a result. In our test on alkali halides it was 30 to 60% above measurement in PBEsol, and 10 to 25% in r²SCAN, while the first-order value was within 10% in both. Here the full approximation takes each frequency as a straight line in the strain. In our test on seven cubic crystals, a fifth to a third of its rise over the first-order value came from that simplification.", "The lowest third of the modes, at 156 cm⁻¹ on average and with 56% of their kinetic energy on O, have a Grüneisen parameter of 1.48, and add 12.1 × 10⁻⁶/K to the mean coefficient. For the middle third (375 cm⁻¹, 76% on O) those are 0.30 and 2.0, and for the highest (776 cm⁻¹, 83% on O) 0.32 and 1.0. In the coarser set of wavevectors the parameters differ from these by up to 0.34, and the frequencies by up to 6%. Modes with a negative Grüneisen parameter cancel under 1% of what the rest adds. In the coarser set that share is 0%.", "In so low a symmetry the expansion's principal directions needn't be the cell's axes. The three principal coefficients are 5.6, 5.9 and 33.9 × 10⁻⁶/K at 300 K. The lowest lies at 63° to a, 90° to b and 72° to c, and the highest at 90° to a, 0° to b and 90° to c. At that rate β changes by +0.01° for each 1000 K.", "Zero-point motion changes the static crystal's volume by +0.89%, and warming to 300 K by a further +0.93%, which makes 11.94 Å³ per atom. That takes the bulk modulus from the static crystal's 48.1 GPa to 40.7. The heat capacity at 300 K is 17.4 J/(K·mol of atoms) at constant volume, and 17.6 at constant pressure.", "The calculated modes' frequencies follow, in cm⁻¹ at the volume of 0 K, with each one's Grüneisen parameter under an even pressure in brackets. At q = (0, 1/2, 0), which stands for 25.0% of the zone: 2 × 47 (3.31), 2 × 56 (2.79), 2 × 72 (5.57), 2 × 97 (1.32), 2 × 106 (1.32), 2 × 138 (1.51), 2 × 158 (0.95), 2 × 164 (0.96), 2 × 167 (1.69), 2 × 177 (1.21), 2 × 182 (1.26), 2 × 201 (2.38), 2 × 225 (0.44), 2 × 260 (0.26), 2 × 273 (0.29), 2 × 285 (0.30), 2 × 286 (0.59), 2 × 291 (0.63), 2 × 316 (0.34), 2 × 367 (−0.09), 2 × 370 (0.22), 2 × 380 (0.19), 2 × 399 (0.10), 2 × 410 (0.44), 2 × 442 (0.45), 2 × 451 (0.44), 2 × 458 (0.54), 2 × 474 (0.51), 2 × 477 (0.48), 2 × 510 (0.41), 2 × 529 (0.42), 2 × 580 (0.34), 2 × 731 (0.33), 2 × 752 (0.38), 2 × 762 (0.34), 2 × 773 (0.41), 2 × 775 (0.39), 2 × 853 (0.15), 2 × 891 (0.10), 2 × 903 (0.09), 2 × 1092 (0.00), 2 × 1111 (0.02). At q = (0, 1/2, 1/2), which stands for 25.0% of the zone: 2 × 77 (2.78), 2 × 79 (1.36), 2 × 88 (1.66), 2 × 89 (1.88), 2 × 138 (2.35), 2 × 151 (1.20), 2 × 155 (1.62), 2 × 159 (1.19), 2 × 182 (0.93), 2 × 186 (0.98), 2 × 201 (0.77), 2 × 202 (0.87), 2 × 230 (0.68), 2 × 231 (0.97), 2 × 280 (0.42), 2 × 289 (0.50), 2 × 321 (0.07), 2 × 322 (0.30), 2 × 330 (0.12), 2 × 339 (0.13), 2 × 376 (−0.01), 2 × 381 (0.15), 2 × 407 (0.08), 2 × 418 (0.21), 2 × 430 (0.56), 2 × 436 (0.60), 2 × 470 (0.37), 2 × 472 (0.50), 2 × 494 (0.55), 2 × 498 (0.58), 2 × 554 (0.32), 2 × 578 (0.34), 2 × 734 (0.31), 2 × 753 (0.39), 2 × 773 (0.40), 2 × 775 (0.39), 2 × 841 (0.10), 2 × 854 (0.19), 2 × 897 (0.07), 2 × 915 (0.07), 2 × 1094 (−0.01), 2 × 1101 (0.02). At q = (1/2, 1/2, 1/2), which stands for 25.0% of the zone: 2 × 71 (1.63), 2 × 85 (1.23), 2 × 91 (2.82), 2 × 107 (2.14), 2 × 135 (1.40), 2 × 153 (1.65), 2 × 156 (1.70), 2 × 168 (1.37), 2 × 179 (1.23), 2 × 187 (0.82), 2 × 200 (0.62), 2 × 200 (0.80), 2 × 234 (0.95), 2 × 236 (0.92), 2 × 272 (0.27), 2 × 277 (0.24), 2 × 321 (0.14), 2 × 326 (0.14), 2 × 337 (0.23), 2 × 341 (0.33), 2 × 381 (0.11), 2 × 389 (0.16), 2 × 401 (−0.12), 2 × 410 (0.08), 2 × 434 (0.71), 2 × 434 (0.72), 2 × 460 (0.45), 2 × 474 (0.48), 2 × 495 (0.32), 2 × 497 (0.59), 2 × 566 (0.29), 2 × 579 (0.39), 2 × 730 (0.26), 2 × 752 (0.42), 2 × 765 (0.33), 2 × 766 (0.37), 2 × 868 (0.15), 2 × 872 (0.12), 2 × 891 (0.11), 2 × 912 (0.13), 2 × 1095 (−0.01), 2 × 1100 (0.02). At q = (1/2, 1/2, 0), which stands for 25.0% of the zone: 2 × 82 (2.65), 2 × 92 (1.95), 2 × 113 (2.13), 2 × 130 (0.67), 2 × 139 (1.68), 2 × 143 (2.17), 2 × 156 (0.83), 2 × 160 (1.31), 2 × 177 (1.15), 2 × 183 (1.72), 2 × 221 (0.82), 2 × 230 (0.81), 2 × 241 (0.27), 2 × 244 (0.35), 2 × 294 (0.13), 2 × 305 (0.20), 2 × 307 (0.48), 2 × 320 (0.38), 2 × 341 (−0.02), 2 × 347 (0.03), 2 × 354 (0.07), 2 × 369 (0.40), 2 × 397 (0.02), 2 × 404 (0.18), 2 × 416 (0.58), 2 × 426 (0.67), 2 × 492 (0.40), 2 × 494 (0.42), 2 × 503 (0.49), 2 × 515 (0.53), 2 × 565 (0.32), 2 × 568 (0.30), 2 × 733 (0.31), 2 × 751 (0.46), 2 × 764 (0.34), 2 × 770 (0.32), 2 × 868 (0.11), 2 × 873 (0.20), 2 × 905 (0.06), 2 × 926 (0.09), 2 × 1093 (−0.01), 2 × 1100 (0.02).", "In DFT the crystal has no imaginary mode at the wavevectors that were calculated for these numbers, at the volume that it has at rest. But in the learned potentials PET-OMAD, PET-MAD and PET-OMat, which relax the structure in place of DFT, the crystal has imaginary modes of 39i and 46i cm⁻¹ at rest or under a slight strain in PET-OMAD and PET-MAD, and doesn't keep its structure in PET-OMat. None of the distortions that DFT tried, which a separate search in learned potentials chose and which were frozen in with nothing relaxed, lowers its energy by as much as 0.3 meV per atom. If it has a very soft mode after all, so few wavevectors miss what that adds. Left out are defects, melting and other changes of phase, and any anharmonicity beyond the modes' shift with strain.", "A separate calculation of its harmonic spectrum, by frozen waves, found no imaginary mode at its own wavevectors."]}, "run_times": {"this_property": ["The learned potential PET-OMAD, relaxation, and quasi-harmonic phonons in supercells (28-atom unit cell): 4.6 min on 16 vCPUs (AMD EPYC).", "The learned potential PET-MAD, relaxation, and quasi-harmonic phonons in supercells (28-atom unit cell): 5.7 min on 16 vCPUs (AMD EPYC).", "The learned potential PET-OMat, relaxation (28 atoms): 17 s on 16 vCPUs (AMD EPYC).", "The learned potential PET-MAD, search for soft phonons and shears in small supercells, with nothing relaxed (28-atom unit cell, 8 irreducible q-points): 1.8 min on 4 vCPUs (AMD EPYC).", "The learned potential PET-OMat, search for soft phonons and shears in small supercells, with nothing relaxed (28-atom unit cell, 8 irreducible q-points): 82 s on 4 vCPUs (AMD EPYC).", "r²SCAN+rVV10 single point, 751 runs: from 4 s (28 atoms, 72 k-points) to 1.7 min (56 atoms, 30 k-points) on 16 vCPUs, summing to 5.1 h.", "Together these used 84 vCPU-hours."]}}